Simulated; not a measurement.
{"formula": "Li2CuO2", "space_group": "C2/m", "property": "orbital make-up of the electronic states", "method": {"name": "r²SCAN+U (U = 3 eV on Cu), with Löwdin's projections of the states", "program": "our DFT code", "known_error": "In our tests on eleven compounds of Cr to Ni, VASP's U, which acts on other orbitals than our DFT code's, gave the d states 1 to 9 points more of the valence edge, in one made the lowest empty state another band's, and moved the d states' centre up by up to 0.4 eV and the anion's p down by up to 0.6 in the five where those were compared, while another choice of orbitals often changes a share by 10 to 60% of itself."}, "notes": ["Our DFT code projects the states on free atoms' orbitals, made orthogonal by Löwdin's method, and our own script averages over energy, so counts and shares are approximate.", "A shell's centre is the mean energy of the middle 80% of its filled states, over all its element's atoms, and its marks are the means around their 10% and 90% points. Its count includes its share of the bonds, so a formally empty shell has one too.", "What a shell has below the lowest energy that is counted, as in the 2s bands of N, O and F, is left out, so its count can be short.", "Energies are from the valence-band top, and states are counted down to −12 eV. A shell may have gaps between its marks, so its centre is a mean and needn't be a level. Weight in a distant band can pull a mark far out, and the centre too.", "The U lowers the filled states of the shell that it acts on and raises the empty ones, so these figures depend on its size.", "The shares of the highest filled and the lowest empty state are means over any states that are degenerate with them. Those within 0.3 eV can differ, since a flatter band nearby can outweigh that state.", "The rest of the states lies in shells that aren't named, such as most elements' outer s, or in no orbital, as between the atoms. Most metals' empty p shells aren't projected on, so their neighbours' counts and shares take in part of that weight.", "The remaining notes are on the crystal's structure and ground state.", "A real form can lie above another if it is made at high pressure or temperature. DFT can also misrank two forms, as r²SCAN puts rutile above anatase, and hcp Co above bcc.", "A non-collinear magnetic order, of which none was calculated, may be lower.", "In our tests on ten oxides and oxychlorides of divalent Cu, the gap in r²SCAN with a U missed measured ones by 0.4 eV on average, and was from 1.0 too narrow to 0.4 too wide.", "r²SCAN+U can choose the wrong magnetic order, or give one to a crystal that really has none."], "caution": "The crystal's structure or ground state is in some doubt; see the notes after the results.", "values": {"filled_shells": {"Cu 3d": {"electrons_per_atom": 9.2, "centre_eV": -4.03, "lower_mark_eV": -5.9, "upper_mark_eV": -2.0}, "O 2p": {"electrons_per_atom": 5.3, "centre_eV": -2.92, "lower_mark_eV": -5.4, "upper_mark_eV": -1.2}}, "shares_within_0.3_eV_of_the_valence_band_top_percent": {"O 2p": 78, "Cu 3d": 19, "the rest": 2}, "shares_within_0.3_eV_of_the_conduction_band_bottom_percent": {"Cu 3d": 62, "O 2p": 32, "the rest": 7}, "shares_of_the_highest_filled_state_percent": {"O 2p": 80, "Cu 3d": 19, "the rest": 1}, "shares_of_the_lowest_empty_state_percent": {"Cu 3d": 63, "O 2p": 28, "the rest": 9}}, "structure": {"cell": {"a": 6.26, "b": 2.833, "c": 5.245, "beta": 102.38}, "sites": [["Li", "4i", 0.3275, 0, 0.3579], ["Cu", "2a", 0, 0, 0], ["O", "4i", 0.3902, 0, 0.7448]], "relaxed_in": "r²SCAN+U (U = 3 eV on Cu)", "starting_structure": "a calculated one from the Materials Project"}, "ground_state": {"method": "r²SCAN+U", "program": "our DFT code", "energy_above_hull_meV_per_atom": 27, "magnetic_order": "antiferromagnetic"}, "notes_on_the_results": {"notes": ["The remaining notes are on the crystal's structure and ground state.", "The crystal lies 27 meV per atom above another structure of this formula, a measured one (COD 1006072) in space group Immm.", "In rougher runs, whose k-points may differ, another magnetic order lies only 1.9 meV per Cu above the one that is given, and has a gap in r²SCAN+U that is about 0.3 eV wider.", "The electrons with a U may settle in several states, and this is the lowest that a search found in this cell."]}, "run_times": {"this_property": ["Our DFT code, r²SCAN+U single point with density of states (10 atoms, 180 k-points, 1,980-point k-mesh for the density of states, spin-polarised): 17 s on 16 vCPUs (AMD EPYC)."]}}